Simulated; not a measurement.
{"material": "amorphous Nb₀.₉Zr₀.₁O₂.₄₅ on monolayer WS₂", "family": "amorphous insulators on monolayer channels", "design": {"channel": "WS2", "host": "Nb", "guest": "Zr", "share": 0.1, "nitrogen": 0}, "what": "one periodic stack of amorphous Nb₀.₉Zr₀.₁O₂.₄₅ and monolayer WS₂, with two interfaces", "formula": "Nb28W12Zr3H8O80S24", "method": "A stack is periodic, with one perfect trigonal prismatic sheet of 12 formula units between the two faces of a film of the insulator. The film was melted and quenched alone by the learned potential PET-MAD, with every mass set to 25 u, and four hydrogens on each face, which extra anions balance (two H₂O in an oxide). Restraints kept it within 21 Å, the anions apart, and each hydrogen on an anion near its face. That potential, with D3's dispersion, laid the sheet on the film and set the stack's height. Then r²SCAN+rVV10 relaxed its atoms for up to about eight steps at Γ, and r²SCAN at one other k-point lined up the sheet and the film's middle by the potentials at their atoms. The insulator's edges are medians over 6 cells of the glass alone, which PET-MAD quenched and r²SCAN relaxed. They are from PBE0 with 1/ε∞ of exact exchange, in one snapshot of PET-MAD's zero-point and 300 K vibrations. The sheet is cut from the 2H crystal, as r²SCAN+rVV10 relaxes that. Its edges are the free sheet's in HSE06, each moved as spin–orbit coupling moves r²SCAN's. The code is our DFT code, but for the crystal, the spin–orbit shifts and the glass's ε∞, which are VASP's.", "check_against_measurements": {"summary": "This method failed its check, against 20 barriers for holes by photoemission on MoS₂ and WS₂ of one or more layers. A change of insulator was 1.31 eV off (root mean square), where 0.5 was allowed and predicting no change gives 1.28. The values were 1.0 eV off, and the worst, one each of TiO₂ and ZnO, 2.5 eV. Three changes of channel on silica were 0.95 eV off, against 0.57. Six conduction edges by internal photoemission were from 0.4 eV too low to 1.4 eV too high. These figures are from before hydrogen was tethered to the anions in the melt. The channel's gap, which the barrier for electrons subtracts, is unchecked, as are the density, the permittivity and the bonds.", "properties": {}}, "caveats": ["The barriers rest on the dipoles of the film's faces, which the potential and the assumed amount of hydrogen set, and the standard errors leave that out. The potential feels no long-range field, and nothing keeps a film unpolarised. So a stack's barriers are for the film's middle, between faces whose own can differ by 2 eV. An insulator that is grown on a sheet may meet it quite differently, and its screening of the sheet's gap isn't included.", "A stack has a gap if r²SCAN gives it over 0.3 eV at its one k-point. The others are averaged in, and the mean is unsound if they are the majority.", "By our own rule, a cell is partly crystallised if its cations' strongest Bragg peak is over half a perfect crystal's. Glassy ones have 0.15 to 0.4 of it, and some lie between.", "The hybrid's gaps of these glasses can miss those of real films by about 2 eV either way. Silica's is 9.9 eV against a measured 8.9 (Afanas'ev and Stesmans, 2000).", "The quick quench leaves defects in some films, such as molecules of water, or silicon with under four anions."], "this_stack": {"electron_barrier_ev": -0.291, "hole_barrier_ev": 3.58, "r2scan_gap_at_one_k_point_ev": 1.152}, "mean_of_all_stacks": {"electron_barrier_ev": 0.109, "hole_barrier_ev": 3.181, "percent_with_a_gap": 100.0}, "partly_crystallised": false, "strongest_bragg_peak_of_the_cations": 0.311, "closest_pair_across_without_hydrogen": {"atoms": "S–O", "angstrom": 2.91}, "hydrogens_on_no_anion": 0, "oxygens_with_two_or_more_hydrogens": 1, "quench_ps": 14.1, "structure_from_learned_potential": {"lattice_angstrom": [[10.97, 0.0, 0.0], [-5.485, 9.5, 0.0], [0.0, 0.0, 26.837]], "sites_fractional": [["W", 0.1574, 0.6515, 0.0545], ["S", 0.8247, 0.3195, 0.9956], ["S", 0.8262, 0.3203, 0.112], ["W", 0.3256, 0.986, 0.0546], ["S", 0.9921, 0.6524, 0.996], ["S", 0.991, 0.6518, 0.1123], ["W", 0.1586, 0.1524, 0.0542], ["S", 0.8251, 0.8184, 0.9961], ["S", 0.8251, 0.8192, 0.1125], ["W", 0.3249, 0.4854, 0.0541], ["S", 0.9922, 0.1517, 0.9958], ["S", 0.992, 0.153, 0.1121], ["W", 0.4928, 0.8198, 0.0545], ["S", 0.1584, 0.486, 0.9958], ["S", 0.1576, 0.4837, 0.1115], ["W", 0.4916, 0.319, 0.0544], ["S", 0.1591, 0.9858, 0.9962], ["S", 0.1587, 0.9859, 0.1125], ["W", 0.6587, 0.6524, 0.0544], ["S", 0.3254, 0.3196, 0.9964], ["S", 0.3248, 0.3192, 0.1125], ["W", 0.825, 0.9855, 0.0542], ["S", 0.4922, 0.6526, 0.9963], ["S", 0.4914, 0.6523, 0.1124], ["W", 0.6589, 0.1524, 0.0542], ["S", 0.3246, 0.818, 0.997], ["S", 0.3249, 0.8188, 0.1125], ["W", 0.8248, 0.4858, 0.0539], ["S", 0.4917, 0.1527, 0.9961], ["S", 0.4923, 0.1528, 0.1125], ["W", 0.9916, 0.8187, 0.0543], ["S", 0.6572, 0.4852, 0.9964], ["S", 0.6589, 0.4861, 0.1125], ["W", 0.9911, 0.3183, 0.0536], ["S", 0.6583, 0.9856, 0.996], ["S", 0.6589, 0.9864, 0.1126], ["O", 0.9919, 0.9235, 0.6331], ["O", 0.302, 0.6225, 0.723], ["Nb", 0.9148, 0.5173, 0.3461], ["O", 0.9725, 0.7902, 0.5469], ["Nb", 0.0095, 0.0168, 0.4212], ["O", 0.3727, 0.6703, 0.5201], ["O", 0.2146, 0.1178, 0.5649], ["O", 0.4325, 0.2047, 0.7383], ["Nb", 0.8695, 0.2581, 0.4368], ["O", 0.811, 0.4707, 0.471], ["Zr", 0.6318, 0.2874, 0.7675], ["O", 0.9063, 0.1283, 0.4113], ["O", 0.2631, 0.1827, 0.6598], ["O", 0.3359, 0.8588, 0.7881], ["O", 0.9142, 0.062, 0.5657], ["Nb", 0.8768, 0.3332, 0.6659], ["O", 0.0202, 0.3543, 0.4813], ["O", 0.7413, 0.148, 0.4962], ["O", 0.2957, 0.437, 0.4625], ["O", 0.2186, 0.63, 0.3073], ["Nb", 0.5163, 0.7668, 0.5675], ["O", 0.0438, 0.8001, 0.2384], ["O", 0.3262, 0.8735, 0.2535], ["Nb", 0.5325, 0.0809, 0.4592], ["Nb", 0.6221, 0.4433, 0.4887], ["O", 0.5434, 0.2175, 0.501], ["Nb", 0.1334, 0.6879, 0.2531], ["O", 0.6635, 0.6222, 0.4739], ["O", 0.9509, 0.3934, 0.3831], ["O", 0.8152, 0.8626, 0.4123], ["Zr", 0.7693, 0.1193, 0.5688], ["O", 0.2373, 0.6673, 0.4179], ["O", 0.3434, 0.691, 0.6154], ["Nb", 0.2221, 0.6818, 0.6626], ["O", 0.5792, 0.9549, 0.5851], ["O", 0.7631, 0.5225, 0.5539], ["O", 0.1194, 0.9448, 0.396], ["O", 0.7455, 0.3568, 0.6984], ["O", 0.2686, 0.3302, 0.7513], ["O", 0.3404, 0.9216, 0.4689], ["O", 0.415, 0.3143, 0.3429], ["O", 0.8227, 0.9762, 0.7897], ["Nb", 0.9923, 0.7864, 0.6724], ["Nb", 0.9567, 0.6233, 0.5126], ["Nb", 0.3557, 0.0907, 0.8559], ["Nb", 0.8137, 0.5735, 0.833], ["O", 0.0309, 0.6934, 0.366], ["O", 0.3332, 0.2023, 0.895], ["O", 0.6427, 0.4573, 0.7967], ["O", 0.817, 0.8953, 0.2745], ["Nb", 0.3406, 0.6708, 0.3614], ["O", 0.5368, 0.1392, 0.3134], ["O", 0.5633, 0.5974, 0.7286], ["O", 0.6308, 0.994, 0.2496], ["Nb", 0.7094, 0.7599, 0.7637], ["O", 0.0545, 0.7341, 0.4608], ["O", 0.2126, 0.3849, 0.5624], ["Nb", 0.2168, 0.842, 0.4138], ["Nb", 0.5422, 0.2625, 0.3634], ["Nb", 0.4976, 0.8971, 0.7422], ["O", 0.061, 0.4894, 0.6598], ["O", 0.9511, 0.5284, 0.2784], ["O", 0.1721, 0.2042, 0.4039], ["O", 0.3828, 0.8715, 0.6888], ["O", 0.1237, 0.763, 0.6316], ["O", 0.7572, 0.7218, 0.8254], ["Nb", 0.2463, 0.1487, 0.7253], ["Nb", 0.6374, 0.7879, 0.444], ["Zr", 0.337, 0.3124, 0.5969], ["O", 0.5994, 0.6766, 0.6046], ["O", 0.0834, 0.6978, 0.7233], ["O", 0.0281, 0.01, 0.4868], ["Nb", 0.028, 0.9804, 0.5617], ["O", 0.5384, 0.1791, 0.8315], ["O", 0.5088, 0.8084, 0.3242], ["O", 0.148, 0.9412, 0.7165], ["O", 0.5829, 0.9239, 0.4388], ["O", 0.5316, 0.7767, 0.794], ["O", 0.8254, 0.1288, 0.6556], ["O", 0.7929, 0.5356, 0.8953], ["O", 0.8209, 0.3069, 0.598], ["Nb", 0.1567, 0.8317, 0.7764], ["O", 0.4978, 0.4257, 0.5462], ["O", 0.0286, 0.0972, 0.7208], ["O", 0.334, 0.4491, 0.6512], ["O", 0.4243, 0.1111, 0.4072], ["O", 0.6681, 0.8872, 0.7167], ["O", 0.8641, 0.7782, 0.73], ["Nb", 0.6627, 0.5427, 0.6067], ["O", 0.211, 0.027, 0.8023], ["O", 0.2816, 0.4706, 0.3563], ["O", 0.0191, 0.719, 0.8218], ["O", 0.0836, 0.5739, 0.5351], ["Nb", 0.4807, 0.9481, 0.2934], ["O", 0.6798, 0.2145, 0.4108], ["O", 0.5332, 0.382, 0.6362], ["Nb", 0.2029, 0.4854, 0.5107], ["O", 0.3169, 0.9242, 0.8907], ["O", 0.4963, 0.6526, 0.4041], ["O", 0.7179, 0.4408, 0.3533], ["O", 0.5073, 0.3757, 0.4299], ["O", 0.843, 0.4156, 0.8027], ["O", 0.8228, 0.626, 0.649], ["O", 0.3354, 0.8703, 0.3578], ["O", 0.6528, 0.8259, 0.5169], ["O", 0.1547, 0.621, 0.1983], ["Nb", 0.3334, 0.3742, 0.3994], ["O", 0.6194, 0.0836, 0.7496], ["Nb", 0.3678, 0.4975, 0.7157], ["O", 0.9203, 0.2732, 0.7352], ["Nb", 0.862, 0.0874, 0.7233], ["H", 0.072, 0.8592, 0.2092], ["H", 0.7597, 0.8306, 0.3002], ["H", 0.879, 0.8618, 0.2633], ["H", 0.7046, 0.9685, 0.2511], ["H", 0.9259, 0.4122, 0.7934], ["H", 0.4858, 0.7525, 0.8259], ["H", 0.9015, 0.9962, 0.8109], ["H", 0.2862, 0.8923, 0.9243]]}, "structure_after_r2scan": {"lattice_angstrom": [[10.97, 0.0, 0.0], [-5.485, 9.5, 0.0], [0.0, 0.0, 26.837]], "sites_fractional": [["W", 0.1401, 0.6266, 0.0536], ["S", 0.8068, 0.294, 0.9946], ["S", 0.8073, 0.2939, 0.1116], ["W", 0.3076, 0.9608, 0.0533], ["S", 0.9741, 0.6269, 0.9948], ["S", 0.9733, 0.6268, 0.1118], ["W", 0.1404, 0.1276, 0.0535], ["S", 0.8068, 0.793, 0.9947], ["S", 0.8071, 0.7937, 0.1117], ["W", 0.3069, 0.4603, 0.0535], ["S", 0.9741, 0.1269, 0.9946], ["S", 0.9733, 0.1271, 0.1117], ["W", 0.4746, 0.7942, 0.0532], ["S", 0.1406, 0.4606, 0.9947], ["S", 0.1396, 0.459, 0.1115], ["W", 0.4735, 0.2939, 0.0537], ["S", 0.1403, 0.9608, 0.995], ["S", 0.1404, 0.9601, 0.1117], ["W", 0.6403, 0.6268, 0.0533], ["S", 0.307, 0.2942, 0.9953], ["S", 0.3067, 0.294, 0.1122], ["W", 0.8072, 0.9603, 0.0531], ["S", 0.4738, 0.6268, 0.9949], ["S", 0.4738, 0.6274, 0.1119], ["W", 0.6407, 0.1272, 0.0532], ["S", 0.3069, 0.7928, 0.9953], ["S", 0.3081, 0.7945, 0.1115], ["W", 0.8067, 0.4605, 0.0531], ["S", 0.4743, 0.1281, 0.995], ["S", 0.4741, 0.1269, 0.1119], ["W", 0.9735, 0.7932, 0.0532], ["S", 0.6391, 0.4597, 0.995], ["S", 0.6406, 0.4606, 0.112], ["W", 0.9736, 0.2935, 0.053], ["S", 0.6407, 0.9607, 0.9946], ["S", 0.6409, 0.9606, 0.1117], ["O", 0.9979, 0.9327, 0.6326], ["O", 0.3139, 0.6386, 0.7217], ["Nb", 0.924, 0.5259, 0.3468], ["O", 0.9757, 0.7976, 0.5461], ["Nb", 0.0147, 0.0259, 0.4206], ["O", 0.3805, 0.6731, 0.5206], ["O", 0.2211, 0.1229, 0.5652], ["O", 0.4391, 0.2186, 0.7384], ["Nb", 0.8738, 0.2669, 0.4388], ["O", 0.8175, 0.4749, 0.4722], ["Zr", 0.6399, 0.296, 0.767], ["O", 0.9112, 0.1373, 0.413], ["O", 0.266, 0.1911, 0.6605], ["O", 0.3451, 0.8694, 0.7878], ["O", 0.9219, 0.0709, 0.5657], ["Nb", 0.8838, 0.3419, 0.6656], ["O", 0.0205, 0.3601, 0.4849], ["O", 0.7425, 0.1504, 0.4968], ["O", 0.2935, 0.4399, 0.4633], ["O", 0.2226, 0.6375, 0.3095], ["Nb", 0.524, 0.7719, 0.5676], ["O", 0.0484, 0.8029, 0.2371], ["O", 0.3351, 0.8762, 0.2544], ["Nb", 0.5365, 0.0863, 0.461], ["Nb", 0.6282, 0.4483, 0.4899], ["O", 0.5493, 0.2234, 0.5032], ["Nb", 0.1386, 0.6935, 0.2527], ["O", 0.6715, 0.6279, 0.4751], ["O", 0.9572, 0.4025, 0.3858], ["O", 0.8193, 0.8693, 0.4132], ["Zr", 0.775, 0.1257, 0.5696], ["O", 0.2457, 0.6781, 0.4186], ["O", 0.3506, 0.7003, 0.6152], ["Nb", 0.2274, 0.6919, 0.6616], ["O", 0.5849, 0.9598, 0.5853], ["O", 0.77, 0.5299, 0.5547], ["O", 0.1238, 0.9517, 0.3967], ["O", 0.7504, 0.3647, 0.696], ["O", 0.2717, 0.3409, 0.7501], ["O", 0.3449, 0.9282, 0.4704], ["O", 0.4225, 0.3236, 0.3443], ["O", 0.8213, 0.9839, 0.7896], ["Nb", 0.0001, 0.7974, 0.6725], ["Nb", 0.9638, 0.631, 0.5129], ["Nb", 0.3672, 0.1062, 0.854], ["Nb", 0.8187, 0.5824, 0.8322], ["O", 0.0412, 0.7037, 0.3655], ["O", 0.3534, 0.2311, 0.8877], ["O", 0.6479, 0.4646, 0.7961], ["O", 0.8237, 0.9108, 0.2842], ["Nb", 0.3466, 0.6768, 0.3616], ["O", 0.5396, 0.1465, 0.3149], ["O", 0.5706, 0.6035, 0.7286], ["O", 0.6415, 0.0043, 0.2539], ["Nb", 0.7142, 0.7682, 0.7634], ["O", 0.0604, 0.7388, 0.4606], ["O", 0.2171, 0.3891, 0.564], ["Nb", 0.2248, 0.8516, 0.4135], ["Nb", 0.5489, 0.2698, 0.3649], ["Nb", 0.5023, 0.9046, 0.7405], ["O", 0.0694, 0.4994, 0.6603], ["O", 0.958, 0.5302, 0.2797], ["O", 0.1793, 0.212, 0.4043], ["O", 0.3874, 0.8837, 0.6876], ["O", 0.1292, 0.773, 0.6303], ["O", 0.7621, 0.7314, 0.825], ["Nb", 0.2518, 0.1595, 0.7263], ["Nb", 0.6416, 0.7908, 0.4445], ["Zr", 0.3443, 0.3182, 0.5971], ["O", 0.606, 0.6818, 0.6056], ["O", 0.0934, 0.7104, 0.7225], ["O", 0.0347, 0.0202, 0.4863], ["Nb", 0.0342, 0.9881, 0.5609], ["O", 0.5501, 0.1826, 0.8291], ["O", 0.5153, 0.8132, 0.3261], ["O", 0.1522, 0.951, 0.7165], ["O", 0.584, 0.9243, 0.4403], ["O", 0.5353, 0.7819, 0.7925], ["O", 0.8293, 0.1356, 0.6547], ["O", 0.7959, 0.5392, 0.8937], ["O", 0.8299, 0.3159, 0.5971], ["Nb", 0.1654, 0.8434, 0.7764], ["O", 0.504, 0.4334, 0.5465], ["O", 0.0315, 0.106, 0.7216], ["O", 0.3441, 0.4584, 0.6514], ["O", 0.4285, 0.116, 0.4086], ["O", 0.6723, 0.8931, 0.715], ["O", 0.8692, 0.7879, 0.7291], ["Nb", 0.6708, 0.549, 0.608], ["O", 0.2204, 0.0393, 0.8005], ["O", 0.2863, 0.4758, 0.3561], ["O", 0.0247, 0.7314, 0.8204], ["O", 0.0926, 0.5848, 0.5362], ["Nb", 0.4866, 0.9549, 0.2949], ["O", 0.683, 0.2209, 0.4127], ["O", 0.5403, 0.3859, 0.6358], ["Nb", 0.207, 0.4901, 0.5125], ["O", 0.3123, 0.9383, 0.8903], ["O", 0.4987, 0.6489, 0.4059], ["O", 0.7263, 0.4456, 0.355], ["O", 0.5117, 0.381, 0.4317], ["O", 0.8507, 0.4271, 0.8003], ["O", 0.8312, 0.6335, 0.65], ["O", 0.3455, 0.881, 0.3586], ["O", 0.6616, 0.8311, 0.5175], ["O", 0.1603, 0.6232, 0.1995], ["Nb", 0.3409, 0.384, 0.3998], ["O", 0.6271, 0.0908, 0.7468], ["Nb", 0.3757, 0.5094, 0.7155], ["O", 0.9228, 0.2806, 0.734], ["Nb", 0.8637, 0.0936, 0.7227], ["H", 0.0461, 0.8296, 0.2028], ["H", 0.7495, 0.8295, 0.3007], ["H", 0.8821, 0.879, 0.2684], ["H", 0.7199, 0.9858, 0.2572], ["H", 0.9333, 0.4214, 0.7925], ["H", 0.492, 0.7619, 0.8249], ["H", 0.8936, 0.0042, 0.814], ["H", 0.2749, 0.9096, 0.9235]]}, "definitions": "The barrier for holes is the channel's valence edge less the insulator's, and that for electrons is the insulator's conduction edge less the channel's. By our own rule, the glass's valence edge passes over one filled level for every 20 anions, which in oxides usually puts it 0.2 to 0.7 eV under the highest, and with nitrogen can put it further. Its conduction edge passes over up to as many empty levels that are spread over fewer than ten atoms.", "run_times": ["r²SCAN and HSE06 on the channel in our DFT code, 2 runs (3 to 12 atoms): 22 to 28 s each on 16 vCPUs (AMD EPYC, Intel Xeon).", "melt, quench and vibrations of the glass with PET-MAD, 6 runs (100 atoms): 1,898 to 2,114 s each on 4 vCPUs (AMD EPYC).", "r²SCAN relaxation of the glass in our DFT code, 6 runs (100 atoms): 199 to 458 s each on 16 vCPUs (AMD EPYC).", "levels of the glass in our DFT code, once with HSE06 and twice with dielectric-dependent PBE0, 6 runs (100 atoms): 321 to 491 s each on 16 vCPUs (AMD EPYC, Intel Xeon).", "melt and quench of the film with PET-MAD, 16 runs (119 atoms): 1,903 to 3,352 s each on 4 vCPUs (AMD EPYC).", "relaxation of the sheet on the film with PET-MAD and D3, 16 runs (155 atoms): 372 to 665 s each on 4 vCPUs (AMD EPYC, Intel Xeon).", "r²SCAN+rVV10 relaxation of the stack in our DFT code, 16 runs (155 atoms): 57 to 175 s each on 16 vCPUs (AMD EPYC, Intel Xeon)."]}